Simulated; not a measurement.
{"formula": "BaGe3", "space_group": "P6_3/mmc", "property": "a calculation that gave no result", "of": {"calculation": "a search for hops corrected by DFT", "settings": {"ion": "Ge", "by": "interstitial", "directions": 1}}, "method": {"name": "a search for hops corrected by DFT, for the crystal as relaxed in r²SCAN", "program": "UPET 0.3.1, and the DFT code"}, "caution": "The crystal's structure or ground state is in some doubt; see the notes after the results.", "structure": {"cell": {"a": 6.849, "c": 5.131}, "sites": [["Ba", "2c", "1/3", "2/3", 0.25], ["Ge", "6h", 0.8746, 0.7492, 0.25]], "relaxed_in": "r²SCAN", "starting_structure": "a calculated one from the Materials Project"}, "ground_state": {"method": "r²SCAN", "program": "dft", "energy_above_hull_meV_per_atom": 83, "magnetic_order": "none"}, "notes_on_the_results": {"notes": ["No barrier is given for interstitial Ge, since DFT didn't settle the saddle in 10 steps from the learned potential's structure. The search ran in the learned potential PET-MAD, in a supercell of 48 atoms that repeats every 11.9 Å, with the crystal's lattice held. The interstitial is neutral, since the crystal is a metal. In PET-MAD the perfect supercell is slightly unstable: relaxed from small random shifts, its atoms end up to 0.22 Å from their sites, and its energy falls by 1.4 meV per atom, or 0.07 eV in all. The hops are those of the distorted supercell, with one of each kind standing for the rest. As the potential relaxes it in this supercell, without DFT, the interstitial can rest in several forms. Form A is at (0.64, 0.31, 0.20), with 3 Ge at 2.44 to 2.60 Å and 2 Ba at 3.06 to 3.27 Å. Form B, which is 0.14 eV higher, is a pair of Ge atoms 2.46 Å apart that share one Ge site. Form C, which is 0.22 eV higher, is at (0.49, 0.19, 0.09), with 1 Ge at 2.34 Å, 2 more Ge at 2.74 to 2.79 Å and 2 Ba at 2.92 to 3.36 Å. Form D, which is 0.29 eV higher, is a pair of Ge atoms 2.36 Å apart that share one Ge site. In r²SCAN, form B is the lowest, and form C is 0.16 eV higher and form A is 0.27 eV higher. Energies are counted from the interstitial's lowest form, and the potential's values, in the same supercell, are in brackets. Those values, all of the potential's other figures below and the lengths of the hops come from structures that the potential relaxed and DFT didn't. The potential's figures are counted from its own lowest form, which it puts 0.14 eV below the one that is lowest in r²SCAN. The interstitial's hops calculated in r²SCAN are one from form B to form B, in which 3 atoms move together, by 2.02, 1.41 and 1.41 Å, with its saddle at 0.86 eV (0.28); one from form B to form B, in which 3 atoms move together, by 2.49, 1.07 and 1.07 Å, at 0.96 eV (0.23). DFT's steps broke off before they had settled the saddle at 0.86 eV and the saddle at 0.96 eV, so each of those energies is only the last step's, and is no result. The potential's own energies, on structures that it relaxed and DFT didn't, give 0.28 eV in this supercell. DFT has no energy for the saddle that limits the path, so none of its figures counts as a value. The potential's own figures are also in doubt, since the interstitial's forms shift against each other by 0.40 eV between supercells of 48 and 288 atoms. Within one search, any second potential only recalculates the energies, with no atom moved, and its figures aren't given here.", "The remaining notes are on the crystal's structure and ground state.", "Learned potentials relaxed some other structures of this formula and put them higher, and DFT didn't calculate them, so one may still be lower."]}, "run_times": {"this_calculation": ["The learned potential PET-MAD, relaxations and nudged elastic bands for an interstitial's hops, then single points of the smaller cell in PET-OMat (49 atoms, at least 5 paths, minima and saddles relaxed again with 289 atoms): 28 min on 16 vCPUs (AMD EPYC).", "The learned potential PET-MAD, finite-difference Hessian to precondition DFT's steps, 5 runs (49 atoms): 27 to 41 s each on 4 vCPUs, summing to 2.7 min.", "r²SCAN single point, 32 runs (49 atoms, 4×4×4 k-mesh): 74 s to 5.1 min each on 16 vCPUs, summing to 80 min.", "Together these used 29 vCPU-hours."]}}